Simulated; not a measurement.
{"formula": "Ru2MnSi", "space_group": "Fm-3m", "property": "surface energy and work function", "of": {"face": "(1 1 1)", "terminations": ["Si, with Ru at 0.84 Å beneath it as cut", "Ru, with Mn at 0.86 Å beneath it as cut"]}, "method": {"name": "r²SCAN on a slab", "program": "dft", "known_error": "In our r²SCAN tests on four faces of Fe and Ni, work functions were 0.25 to 1.0 eV too low, and Fe's mean surface energy matched measurement; other magnets' are untested."}, "notes": ["Those differ slightly, which adds to the error of any difference between the runs, and can by itself fail a check.", "The slab was started in the crystal's magnetic order, and no other was tried at the face.", "The surface stress is rough: in our test on one face of a metal, it went from 0.8 to 1.9 N/m with the mesh and the thickness.", "The moments are sizes, for each element's outermost atoms, however deep those lie. Each is within a sphere whose radius is about 0.4 of its atom's shortest bond, so a change in that bond at the face changes the value by that alone.", "The cut breaks 26.7 Ru–Si (2.54 to 2.56 Å), 20.0 Mn–Si (2.94 Å), 20.0 Ru–Ru (2.93 Å) and 13.4 Ru–Mn (2.54 Å) bonds per nm², for the two new faces together.", "The slab's two sides differ, so its energy and stress are their means, and any pair of numbers is in the order of the terminations.", "The slab is bare and stoichiometric. A learned potential (PET-OMat) chose its cut and starting positions, from which r²SCAN relaxed it, with its middle held. A reconstruction may have been missed, and no other thickness was tried.", "The remaining notes are on the crystal's structure and ground state.", "r²SCAN can give a metal moments that are too large, or that the real one lacks, and can choose the wrong order."], "caution": "The crystal's structure or ground state is in some doubt; see the notes after the results.", "values": {"mean_surface_energy_J_per_m2": 3.02, "work_function_eV": [5.3, 4.53], "mean_tensile_surface_stress_averaged_over_directions_N_per_m": 0.8, "outer_atoms_move_out_from_slab_middle_A": [{"Si": -0.25}, {"Ru": -0.23}], "moment_within_spheres_of_topmost_atoms_μB": [{"Mn": 3.14}, {"Mn": 3.35}], "their_moment_within_spheres_in_the_crystal_μB": [{"Mn": 3.29}, {"Mn": 3.29}]}, "structure": {"cell": {"a": 5.883}, "sites": [["Ru", "8c", 0.25, 0.25, 0.25], ["Mn", "4a", 0, 0, 0], ["Si", "4b", 0.5, 0.5, 0.5]], "relaxed_in": "r²SCAN", "starting_structure": "a calculated one from the Materials Cloud three-dimensional crystals database, as copied in the data set Massive Atomic Diversity", "slab": {"atoms": 16, "thickness_A": 13.6, "surface_cell": {"a": 4.16, "b": 4.16, "gamma": 120.0}}}, "ground_state": {"method": "r²SCAN", "program": "dft", "energy_above_hull_meV_per_atom": 0, "magnetic_order": "antiferromagnetic"}, "notes_on_the_results": {"notes": ["Another cut of this face gives 2.73 J/m², as the mean of its two sides.", "Another cut of this face gives 3.08 J/m².", "The remaining notes are on the crystal's structure and ground state.", "In its magnetic order, a distortion shifts atoms by up to 0.01 Å, which is averaged out in the structure that is given."]}, "run_times": {"this_property": ["The learned potential PET-OMat, first guess at the structure, which DFT may not use (8 atoms): 10 s on 4 vCPUs (Intel Xeon).", "The learned potential PET-OMat, screening and relaxations of candidate slabs, 3 runs (at most 96 atoms): from 20 s (1 face) to 60 s (7 faces) on 16 vCPUs, summing to 1.7 min.", "r²SCAN relaxation in a fixed cell, 4 runs (spin-polarised, cell with vacuum, 5 steps): from 25 s (16 atoms, 81 k-points) to 87 s (32 atoms, 45 k-points) on 16 vCPUs (AMD EPYC), summing to 4.2 min.", "r²SCAN single point, 8 runs (spin-polarised): from 20 s (8 atoms, 2,048 k-points) to 2.4 min (32 atoms, 104 k-points, cell with vacuum) on 16 vCPUs (AMD EPYC), summing to 8.2 min.", "r²SCAN relaxation in a fixed cell (16 atoms, 81 k-points, spin-polarised, cell with vacuum, 4 steps): 83 s on 16 vCPUs (AMD EPYC).", "r²SCAN single point (16 atoms, 169 k-points, spin-polarised, cell with vacuum): 54 s on 16 vCPUs (AMD EPYC).", "Together these used 4.4 vCPU-hours.", "These runs were for 5 cuts of its faces together."]}}